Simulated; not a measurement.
{"series": "Knocking Cu, kicked with any ligands of its own, off bare Cu(110), along the normal, after a modification (added Cl)", "what_changes": "the coverage, and with it the site", "about": "These values are gathered from the members' own records, and the series may have further members that aren't given here. A pair of members is compared in the methods that have both. The methods disagree on it if two put it in opposite orders, each by more than any stated margin, and it's otherwise too close to tell if one is within that margin. Signs are counted likewise. A percentage is null where the mean size is within the margin. Agreement between methods doesn't show that they're right.", "quantities": [{"quantity": "the least kick that takes it off, in eV", "methods_and_checks": ["Molecular dynamics in r²SCAN in VASP, on few k-points, with each threshold found to within 3%. Where surfaces are compared, each has one site, chosen for its few bonds to the host, and beside a foreign atom if any is. It needn't be the easiest site. A group's atoms all get the same velocity, and the threshold for a recoil of just one of them could be quite different. A sample was searched again in other functionals. Three thresholds in r²SCAN were checked against electron-beam damage. A threshold's largest part is the energy to free an atom, which was checked by 24 elements' cohesive energies, without zero-point or spin–orbit terms. In r²SCAN those are a mean of 0.36 eV (6%) off, and the differences between elements 0.51 eV (25%), of which 94% have the right sign. The three thresholds meet the marks that were set beforehand, but those differences miss theirs, of 20%, so a comparison between elemental solids is rough."], "members": [{"member": "none: Cu from atom 56, with 7 bonds to Cu", "r²SCAN": 4.56}, {"member": "6 in the cell, or 8.4 per nm²: Cu from atom 60, with 9 bonds to Cl and Cu", "note": "CuCl₂ leaves.", "r²SCAN": 5.98}, {"member": "8 in the cell, or 11.2 per nm²: Cu from atom 58, with 6 bonds to Cl and Cu", "note": "CuCl leaves.", "r²SCAN": 4.73}, {"member": "12 in the cell, or 16.7 per nm²: Cu from atom 42, with 6 bonds to Cl and Cu", "note": "A kick of 6.421 eV lifted a chain or cluster that spans the cell. Every cell is kicked alike, so a lone recoil wouldn't do that, and this cell is too small to give its threshold. It probably has to squeeze past another atom. Its own record lists doubts."}]}, {"quantity": "the frozen removal energy, in eV", "methods_and_checks": ["In VASP, on few k-points. The energy to take the kicked atoms far away with every atom frozen, theirs and the slab's, as single points on the r²SCAN structure. The slab and the free atoms are each neutral, and each the lowest that a few starting spins led to. The other methods start from r²SCAN's electronic states, and only rVV10 has long-range dispersion. Nothing relaxes, so it's more than a desorption energy. It can't be measured."], "members": [{"member": "none: Cu from atom 56, with 7 bonds to Cu", "r²SCAN": 4.24, "r²SCAN+rVV10": 4.48, "PBEsol": 4.43, "RPBE": 3.17}, {"member": "6 in the cell, or 8.4 per nm²: Cu from atom 60, with 9 bonds to Cl and Cu", "r²SCAN": 4.49, "r²SCAN+rVV10": 4.78, "PBEsol": 4.79, "RPBE": 3.22}, {"member": "8 in the cell, or 11.2 per nm²: Cu from atom 58, with 6 bonds to Cl and Cu", "r²SCAN": 5.15, "r²SCAN+rVV10": 5.36, "PBEsol": 5.24, "RPBE": 3.89}, {"member": "12 in the cell, or 16.7 per nm²: Cu from atom 42, with 6 bonds to Cl and Cu", "note": "Its own record lists doubts.", "r²SCAN": 4.37, "r²SCAN+rVV10": 4.58, "PBEsol": 4.52, "RPBE": 3.08}], "agreement": {"margin": 0.1, "all methods": {"on_each_member's_sign": {"agree": 4, "disagree": 0}, "on_each_pair's_order": {"agree": 4, "disagree": 0, "too_close_to_tell": 2}}, "r²SCAN+rVV10 against r²SCAN": {"on_each_member's_sign": {"agree": 4, "disagree": 0}, "on_each_pair's_order": {"agree": 5, "disagree": 0, "too_close_to_tell": 1}, "mean_difference": 0.238, "mean_absolute_difference_as_percent_of_the_mean_size": 5.2, "mean_absolute_difference_in_changes_between_members_as_percent_of_their_mean_size": 9.5}, "PBEsol against r²SCAN": {"on_each_member's_sign": {"agree": 4, "disagree": 0}, "on_each_pair's_order": {"agree": 5, "disagree": 0, "too_close_to_tell": 1}, "mean_difference": 0.182, "mean_absolute_difference_as_percent_of_the_mean_size": 4.0, "mean_absolute_difference_in_changes_between_members_as_percent_of_their_mean_size": 23.5}, "RPBE against r²SCAN": {"on_each_member's_sign": {"agree": 4, "disagree": 0}, "on_each_pair's_order": {"agree": 4, "disagree": 0, "too_close_to_tell": 2}, "mean_difference": -1.22, "mean_absolute_difference_as_percent_of_the_mean_size": 26.8, "mean_absolute_difference_in_changes_between_members_as_percent_of_their_mean_size": 23.5}}}]}